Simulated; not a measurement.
{"formula": "FrAg5Cl6", "space_group": "C2/m", "property": "relaxed structure and formation energy", "method": {"name": "r²SCAN+rVV10", "program": "dft", "known_error": "On compounds with a large volume per atom in our tests, it missed measured formation enthalpies by 0.06 eV per atom and volumes by 1.7% on average."}, "notes": ["A learned potential took the relaxation's first steps, and DFT finished it. No distortion of lower symmetry was looked for, except any that an order of spins or orbitals brings, so the crystal may be unstable against one.", "The values with spin–orbit coupling rest on a further run, with no atom moved. All the others leave it out.", "The hull is built from a list of measured and predicted phases of these elements, in the same method. Most of those were relaxed by a learned potential and then loosely by DFT, which in a few left the potential's cell as it was.", "A label such as Ag1 counts that element's sites, in the structure's order.", "The formation energy is relative to bcc Fr (a calculated form, as the solid has never been made), fcc Ag and Cl₂ molecules.", "Our list of phases has no other structure of this formula, so none was compared.", "Nearly all the compounds of Fr from which the hull is built are copies of like elements' compounds, so a missing competing phase is likelier than usual.", "Francium has no stable isotope, so this crystal is radioactive.", "r²SCAN+rVV10 puts Cu's and Ag's filled d levels too high, so such a compound's gap is typically 1 to 2 eV too narrow, and can close."], "structure": {"cell": {"a": 7.654, "b": 11.443, "c": 7.139, "beta": 107.76}, "sites": [["Fr", "2a", 0, 0, 0], ["Ag", "2d", 0, 0.5, 0.5], ["Ag", "4g", 0, 0.3533, 0], ["Ag", "4h", 0, 0.1596, 0.5], ["Cl", "4i", 0.2453, 0, 0.6762], ["Cl", "8j", 0.1636, 0.3156, 0.7558]], "relaxed_in": "r²SCAN+rVV10", "before_relaxation": {"source": "a guess, made by putting other elements into another crystal's structure, with its cell estimated from like compounds, by learned potentials and a fit to DFT's volumes", "space_group": "C2/m", "cell": {"a": 7.971, "b": 11.521, "c": 7.246, "beta": 109.59}, "sites": [["Fr", "2a", 0, 0, 0], ["Ag", "2d", 0, 0.5, 0.5], ["Ag", "4g", 0, 0.368, 0], ["Ag", "4h", 0, 0.1656, 0.5], ["Cl", "4i", 0.2367, 0, 0.6712], ["Cl", "8j", 0.1579, 0.3216, 0.7645]]}}, "values": {"formation_energy_eV_per_atom": -0.884, "energy_above_hull_meV_per_atom": 60, "band_gap_eV": 1.74, "gap_is_direct": false, "least_direct_gap_eV": 2.1, "density_g_per_cm3": 5.44, "volume_Å3_per_atom": 24.81, "magnetic_order": "none", "formation_energy_with_spin_orbit_eV_per_atom": -0.881, "band_gap_with_spin_orbit_eV": 1.72, "least_direct_gap_with_spin_orbit_eV": 2.08, "dimensions_of_bonding": 3, "is_polar": false, "nearest_neighbours_Å": {"Ag–Cl": 2.47, "Fr–Cl": 3.37}, "neighbours": {"Fr": "6 Cl (4 at 3.37 and 2 at 3.39 Å) [FrCl₆ octahedron, angles 77 to 103°; 4 more Cl at 4.36 Å]", "Ag1": "6 Cl (2 at 2.62 and 4 at 2.82 Å) [AgCl₆ octahedron, angles 83 to 97°]", "Ag2": "6 Cl (2 at 2.47, 2 at 3.04 and 2 at 3.27 Å, the nearest two 160° apart)", "Ag3": "4 Cl (2 at 2.59 and 2 at 2.65 Å) [AgCl₄, with angles of 91, 93 and 159°]", "Cl1": "5 Ag (1 at 2.62, 2 at 2.65 and 2 at 3.04 Å) and 1 Fr at 3.39 Å", "Cl2": "4 Ag (3 at 2.47 to 2.82 and 1 at 3.27 Å) and 1 Fr at 3.37 Å"}, "shortest_distances_of_other_pairs_Å": {"Ag–Ag": 3.36}, "lowest_mixture_of_other_formulas": [{"formula": "AgCl", "space_group": "Fm-3m", "share_of_atoms": 0.667, "formation_energy_eV_per_atom": -0.673, "structure_is_from": "the Materials Project"}, {"formula": "FrAgCl2", "space_group": "Cmcm", "share_of_atoms": 0.333, "formation_energy_eV_per_atom": -1.486, "structure_is_by_analogy": true}], "energy_above_that_mixture_meV_per_atom": 60}, "notes_on_the_results": {"notes": ["Through its 6 Cl, Ag1 shares edges with 6 Ag, and corners with 8 Ag (Ag–Cl–Ag 107 to 156°). Through its 6 Cl, Ag2 shares edges with 7 Ag, and corners with 6 Ag (Ag–Cl–Ag 112 to 160°). Through its 4 Cl, Ag3 shares edges with 4 Ag, and corners with 6 Ag (Ag–Cl–Ag 107 to 160°). That count leaves out Fr.", "The relaxed crystal is itself among the listed phases, one built by analogy with a form of CsAg₅Cl₆.", "No moments survive from a start with parallel spins.", "The band gap is indirect, from the zone-boundary point k = (0, 0, 0.5) to Γ. The least direct gap lies at a point near k = (0.09, 0, 0.01). Here k is in the reciprocal axes of the conventional cell."]}, "run_times": {"relaxation_and_ground_state": ["The learned potential PET-MAD, first guess at the structure, which DFT may not use (12 atoms): 16 s on 4 vCPUs (AMD EPYC).", "r²SCAN+rVV10 single point, 2 runs (12 atoms): 39 s (3×3×3 k-mesh) and 1.9 min (36 k-points, spin-polarised) on 4 vCPUs (Intel Xeon).", "r²SCAN+rVV10 single point (12 atoms, 150 k-points): 9 s on 16 vCPUs (AMD EPYC).", "r²SCAN+rVV10 relaxation (12 atoms, 36 k-points, 15 steps): 99 s on 16 vCPUs (AMD EPYC).", "r²SCAN+rVV10 single point with band energies (12 atoms, 36 k-points, bands at 77 k-points): 16 s on 16 vCPUs (Intel Xeon).", "r²SCAN+rVV10 single point with band energies, 2 runs (12 atoms, 36 k-points): 37 s (bands at 27 k-points) and 61 s (bands at 10 k-points) on 4 vCPUs (Intel Xeon).", "r²SCAN+rVV10+SOC single point with band energies (12 atoms, 3×3×3 k-mesh, bands at 11 k-points): 63 s on 16 vCPUs (Intel Xeon).", "Together these used 68 vCPU-minutes."]}}